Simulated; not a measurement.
{"material": "amorphous SiO₂/largely crystalline HfO₂ with an oxide layer of 75% Sr and 25% Nb", "family": "dipole layers between amorphous silica and largely crystalline hafnia", "design": {"dopant": "Nb", "codopant": "Sr", "share": 75}, "added_cations_1e14_per_cm2": {"Nb": 1.81, "Sr": 5.44}, "method": "Learned potentials made this structure. NEP89 quenched the two films, and PET-MAD relaxed them, and then, with every mass set to 25 u, melted the middle of the stack at 5000 K, held it at 3200 K for 4.5 ps, cooled it to 1400 K in 9 ps and then to 100 K, and relaxed it. r²SCAN at 500 eV (PAW, Γ point, dipole correction) then relaxed it for up to 12 steps, towards 0.12 eV/Å. Atoms tagged 0 stayed where the potentials put them, and those tagged 2 moved as one body. The undoped stacks' and crystalline oxides' values were calculated beforehand in the DFT code, with the same PAW files. A threshold shift is the vacuum step of a blank, which is the same stack with a layer of HfO₂, less this stack's.", "check_against_measurements": "This method missed its check: for six elements, differences between mean shifts were 0.32 V off, where 0.25 was allowed and predicting no change gives 0.44. That supports a large change's direction, and not its size. The other quantities are unchecked. No measured shift was compared for Nb. Measured with Sr alone, in other stacks: the most negative of five caps of unknown dose (Kirsch et al., Applied Physics Letters, 2008), whose shifts were 0.25 to 0.6 V in size (Sivasubramani et al., VLSI Symposium 2007).", "limits": "There is no silicon channel, gate metal or fixed charge, and the layer was put at the interface by hand. The potentials have no explicit long-range electrostatics. PET-MAD's energies favour large dipoles more than r²SCAN's do, so it probably exaggerates differences between layers. The slab's free faces can set its gap. The melt's height is fixed by an assumed volume for each oxide, which the added thickness mostly repeats.", "note": "This is one small glass. Its step scatters from glass to glass by 0.6 to 1.2 V, depending on the layer, so only the mean of many is a prediction. A state's shares are as the DFT code divides it among the atoms, and another division would give other shares.", "zero_of_the_shifts": "The blank only adds HfO₂ to HfO₂, which should shift nothing, yet its vacuum step lies 0.26 ± 0.05 V from that of the stack with no layer, for an unknown cause. So the zero of these shifts is unsure by about that much, and those from the blank were mostly more negative than the measured ones.", "threshold_shift_of_all_cells_V": {"mean": -0.974, "standard_error": 0.083, "cells": 128, "mean_from_the_stack_with_no_layer": -0.709}, "r2SCAN": {"vacuum_step_hafnia_less_silica_eV": -0.582, "slab_gap_eV": 3.932, "highest_filled_state_shares": {"Si": 0.0, "O": 0.93, "Hf": 0.03, "Sr": 0.03, "Nb": 0.0}, "lowest_empty_state_shares": {"Si": 0.01, "O": 0.32, "Hf": 0.08, "Sr": 0.01, "Nb": 0.58}, "threshold_shift_V": -1.439, "largest_force_left_eV_per_angstrom": 0.053, "dopants": {"Nb": {"effective_coordination_number": 4.27, "oxygen_bond_angstrom": 1.901, "share_of_its_oxygens_on_Si": 0.5, "share_of_its_oxygens_on_Hf": 0.3}, "Sr": {"effective_coordination_number": 5.19, "oxygen_bond_angstrom": 2.508, "share_of_its_oxygens_on_Si": 0.39, "share_of_its_oxygens_on_Hf": 0.48}}, "Si_O_Si_bridges": 43, "oxygens_on_one_Si": 10, "O_O_bonds": 0}, "structure_from_the_learned_potentials": {"cell_angstrom": [10.5, 10.5, 29.0], "elements": "Si O O Si O O Si O O O O O O O O O O O Si Si O Si O O O O Si Si O O Si O O Si Si O Si O Si Si O O O O Si Si O O O O O O O Si Si O O O Si Si Si O O Si O O O Si O O O Si O Hf Hf O Hf O O O Hf O O Hf O O O O O O Hf Hf Hf O O O O Hf O Hf Hf O O Hf Hf O O Hf O Hf Hf O Hf O Hf O Hf O O O O O Hf O O Hf O O O Hf O O O O O O O O O O O Hf O Hf Sr O O O Sr Sr Sr Sr O O Nb O O O Nb O O O Sr", "tags": "1101100101110010011011110110010001000101000001111001001000110110100010101112221221122122211212112222111212211222211211112211221211212112212211121111111111111111111", "positions_angstrom": [[5.286, 9.917, 10.867], [3.973, 6.597, 9.731], [6.627, 9.704, 5.279], [9.729, 4.161, 11.592], [1.717, 8.562, 12.942], [6.718, 4.893, 7.473], [4.509, 2.993, 8.186], [5.899, 2.899, 9.0], [7.6, 8.615, 7.571], [10.425, 5.564, 11.434], [5.889, 5.897, 11.646], [6.675, 7.398, 9.664], [5.556, 5.339, 5.136], [1.045, 4.351, 5.796], [4.049, 9.933, 9.804], [8.348, 3.036, 8.136], [1.243, 9.675, 5.41], [7.423, 4.742, 10.017], [0.806, 9.61, 12.184], [0.204, 8.68, 6.186], [5.145, 8.391, 11.477], [5.82, 1.942, 12.79], [0.014, 3.076, 12.602], [0.864, 9.453, 10.52], [4.457, 6.346, 7.255], [4.897, 2.471, 14.013], [5.344, 7.036, 10.569], [7.862, 9.688, 6.356], [9.864, 2.401, 6.099], [1.182, 0.716, 12.612], [4.021, 10.445, 8.295], [7.293, 3.114, 5.688], [2.915, 6.08, 5.162], [0.316, 2.333, 9.445], [3.371, 5.82, 8.318], [4.822, 3.277, 6.606], [7.117, 3.914, 8.716], [6.627, 9.967, 9.915], [1.555, 5.878, 6.052], [6.792, 4.529, 11.5], [3.652, 4.265, 8.735], [3.831, 10.454, 5.175], [1.917, 5.953, 7.633], [3.85, 1.557, 8.385], [6.113, 4.17, 6.134], [1.411, 2.257, 12.136], [8.982, 8.957, 9.71], [4.374, 4.338, 16.257], [5.252, 0.633, 11.919], [1.891, 1.73, 6.028], [5.171, 9.845, 7.314], [2.588, 3.049, 12.85], [8.015, 0.734, 6.844], [0.844, 2.901, 6.532], [4.258, 5.936, 15.64], [9.223, 9.119, 5.678], [2.683, 10.059, 7.46], [0.941, 3.118, 8.146], [10.398, 9.671, 9.229], [7.45, 8.756, 9.18], [2.395, 0.167, 5.973], [5.928, 3.217, 11.736], [10.288, 6.402, 14.224], [8.362, 2.306, 6.665], [9.69, 3.213, 10.244], [4.749, 7.971, 5.256], [0.517, 7.113, 5.794], [4.431, 6.442, 5.641], [7.234, 1.632, 13.446], [0.293, 8.938, 7.793], [1.536, 2.25, 10.524], [5.069, 9.499, 5.715], [2.098, 7.605, 19.204], [6.51, 1.968, 19.67], [9.074, 0.44, 18.044], [3.719, 9.075, 22.045], [4.837, 7.327, 22.334], [6.202, 0.324, 23.806], [7.532, 8.721, 17.634], [3.718, 5.58, 22.046], [4.834, 0.326, 22.331], [0.403, 4.995, 17.933], [9.009, 0.324, 16.106], [7.5, 9.069, 23.435], [3.719, 2.078, 22.044], [2.997, 5.276, 19.277], [8.97, 5.573, 22.046], [6.246, 2.07, 21.848], [8.644, 0.32, 23.856], [7.717, 3.69, 19.946], [8.955, 7.457, 18.45], [2.252, 9.074, 23.438], [1.12, 5.626, 19.664], [3.395, 3.828, 23.858], [5.402, 5.623, 18.283], [5.172, 3.766, 20.176], [8.644, 3.818, 23.855], [4.834, 3.829, 22.332], [8.649, 7.322, 23.862], [7.497, 2.069, 23.432], [3.908, 7.082, 18.512], [4.912, 8.794, 18.088], [5.342, 2.222, 18.018], [2.249, 2.076, 23.434], [10.411, 5.256, 15.859], [0.953, 3.826, 23.808], [8.971, 9.069, 22.045], [0.967, 9.164, 19.769], [5.565, 6.934, 15.639], [10.088, 7.321, 22.337], [10.084, 3.821, 22.332], [1.0, 9.065, 21.854], [7.499, 5.57, 23.435], [10.42, 1.97, 18.186], [6.209, 9.088, 19.664], [3.401, 7.328, 23.864], [1.179, 1.894, 19.73], [5.713, 10.217, 15.798], [7.874, 2.138, 18.016], [10.259, 0.343, 20.25], [6.248, 9.068, 21.85], [6.207, 7.322, 23.808], [4.179, 3.856, 18.366], [2.658, 2.67, 18.727], [6.203, 3.824, 23.806], [2.249, 5.577, 23.438], [10.204, 9.18, 18.195], [0.996, 2.07, 21.85], [8.253, 5.564, 18.439], [9.165, 3.717, 18.357], [6.247, 5.572, 21.85], [4.963, 7.362, 20.272], [0.997, 5.57, 21.852], [0.062, 3.817, 20.161], [2.182, 0.119, 19.34], [3.395, 0.328, 23.856], [8.968, 2.069, 22.042], [5.146, 0.334, 20.196], [0.958, 7.321, 23.813], [0.953, 0.326, 23.807], [7.572, 0.131, 19.468], [6.696, 5.506, 19.805], [10.266, 7.232, 20.116], [10.085, 0.32, 22.332], [9.405, 1.195, 13.897], [9.793, 9.494, 12.779], [8.222, 4.472, 12.316], [9.759, 6.978, 16.72], [8.742, 7.232, 12.576], [6.691, 2.142, 15.857], [3.78, 0.447, 17.56], [10.274, 8.701, 15.249], [10.306, 0.816, 9.033], [3.212, 6.694, 16.618], [6.523, 8.606, 15.971], [3.792, 5.477, 14.172], [9.042, 3.899, 16.256], [2.902, 1.962, 15.784], [3.178, 3.363, 14.735], [1.551, 4.289, 15.123], [7.77, 8.442, 14.675], [7.478, 7.451, 19.923], [1.836, 6.164, 12.871]]}, "structure_after_r2SCAN": {"cell_angstrom": [10.5, 10.5, 29.0], "elements": "Si O O Si O O Si O O O O O O O O O O O Si Si O Si O O O O Si Si O O Si O O Si Si O Si O Si Si O O O O Si Si O O O O O O O Si Si O O O Si Si Si O O Si O O O Si O O O Si O Hf Hf O Hf O O O Hf O O Hf O O O O O O Hf Hf Hf O O O O Hf O Hf Hf O O Hf Hf O O Hf O Hf Hf O Hf O Hf O Hf O O O O O Hf O O Hf O O O Hf O O O O O O O O O O O Hf O Hf Sr O O O Sr Sr Sr Sr O O Nb O O O Nb O O O Sr", "tags": "1101100101110010011011110110010001000101000001111001001000110110100010101112221221122122211212112222111212211222211211112211221211212112212211121111111111111111111", "positions_angstrom": [[5.307, 9.833, 10.843], [4.004, 6.562, 9.728], [6.627, 9.704, 5.279], [9.845, 3.997, 11.599], [1.952, 8.326, 12.752], [6.718, 4.893, 7.473], [4.509, 2.993, 8.186], [5.893, 2.914, 9.007], [7.6, 8.615, 7.571], [10.602, 5.36, 11.39], [5.935, 5.796, 11.62], [6.707, 7.325, 9.638], [5.556, 5.339, 5.136], [1.045, 4.351, 5.796], [4.061, 9.905, 9.794], [8.348, 3.036, 8.136], [1.243, 9.675, 5.41], [7.492, 4.704, 10.018], [0.964, 9.393, 12.141], [0.204, 8.68, 6.186], [5.177, 8.314, 11.453], [6.011, 1.782, 12.744], [0.138, 2.886, 12.579], [0.902, 9.341, 10.474], [4.457, 6.346, 7.255], [5.115, 2.224, 14.007], [5.393, 6.956, 10.563], [7.862, 9.688, 6.356], [9.864, 2.401, 6.099], [1.295, 0.511, 12.538], [4.021, 10.445, 8.295], [7.293, 3.114, 5.688], [2.915, 6.08, 5.162], [0.359, 2.257, 9.425], [3.371, 5.82, 8.318], [4.822, 3.277, 6.606], [7.117, 3.914, 8.716], [6.638, 9.898, 9.886], [1.555, 5.878, 6.052], [6.89, 4.449, 11.507], [3.652, 4.265, 8.735], [3.831, 10.454, 5.175], [1.917, 5.953, 7.633], [3.85, 1.557, 8.385], [6.113, 4.17, 6.134], [1.52, 2.053, 12.08], [8.999, 8.908, 9.709], [4.496, 3.927, 16.194], [5.326, 0.539, 11.889], [1.891, 1.73, 6.028], [5.171, 9.845, 7.314], [2.75, 2.756, 12.788], [8.015, 0.734, 6.844], [0.844, 2.901, 6.532], [4.439, 5.522, 15.558], [9.223, 9.119, 5.678], [2.683, 10.059, 7.46], [0.941, 3.118, 8.146], [10.412, 9.622, 9.234], [7.474, 8.695, 9.18], [2.395, 0.167, 5.973], [6.081, 3.106, 11.749], [10.537, 6.034, 14.155], [8.362, 2.306, 6.665], [9.717, 3.068, 10.254], [4.749, 7.971, 5.256], [0.517, 7.113, 5.794], [4.431, 6.442, 5.641], [7.444, 1.404, 13.323], [0.293, 8.938, 7.793], [1.605, 2.126, 10.465], [5.069, 9.499, 5.715], [2.27, 7.081, 19.124], [6.677, 1.457, 19.58], [9.24, -0.075, 17.988], [3.896, 8.546, 21.942], [5.013, 6.798, 22.231], [6.378, -0.205, 23.703], [7.735, 8.289, 17.582], [3.894, 5.051, 21.942], [5.011, -0.204, 22.228], [0.52, 4.589, 17.829], [9.174, -0.127, 16.041], [7.677, 8.54, 23.332], [3.896, 1.548, 21.94], [3.156, 4.768, 19.136], [9.146, 5.044, 21.943], [6.422, 1.54, 21.745], [8.821, -0.21, 23.753], [7.896, 3.166, 19.866], [9.113, 6.937, 18.367], [2.428, 8.545, 23.335], [1.295, 5.125, 19.57], [3.572, 3.298, 23.755], [5.572, 5.122, 18.198], [5.34, 3.25, 20.07], [8.821, 3.289, 23.752], [5.01, 3.299, 22.228], [8.826, 6.792, 23.759], [7.673, 1.54, 23.329], [4.087, 6.586, 18.427], [5.124, 8.28, 17.968], [5.521, 1.724, 17.907], [2.425, 1.547, 23.33], [10.522, 4.812, 15.759], [1.129, 3.297, 23.704], [9.147, 8.54, 21.942], [1.141, 8.644, 19.657], [5.784, 6.458, 15.572], [10.265, 6.792, 22.234], [10.261, 3.292, 22.229], [1.176, 8.535, 21.751], [7.676, 5.041, 23.332], [10.601, 1.456, 18.081], [6.387, 8.583, 19.571], [3.577, 6.799, 23.761], [1.354, 1.371, 19.62], [5.896, 9.763, 15.727], [8.056, 1.622, 17.944], [10.43, -0.187, 20.132], [6.424, 8.538, 21.747], [6.384, 6.792, 23.705], [4.349, 3.345, 18.269], [2.84, 2.146, 18.637], [6.379, 3.295, 23.703], [2.425, 5.047, 23.334], [10.406, 8.651, 18.053], [1.172, 1.54, 21.747], [8.408, 5.038, 18.356], [9.341, 3.207, 18.273], [6.423, 5.042, 21.746], [5.126, 6.862, 20.172], [1.174, 5.041, 21.749], [0.243, 3.298, 20.034], [2.339, -0.406, 19.194], [3.571, -0.202, 23.753], [9.145, 1.539, 21.939], [5.309, -0.183, 20.086], [1.134, 6.791, 23.71], [1.13, -0.203, 23.704], [7.748, -0.366, 19.428], [6.864, 4.982, 19.709], [10.43, 6.724, 20.016], [10.261, -0.209, 22.229], [9.606, 0.948, 13.93], [10.001, 9.227, 12.836], [8.342, 4.39, 12.298], [9.736, 6.488, 16.567], [8.983, 6.999, 12.554], [6.875, 1.694, 15.795], [3.956, -0.046, 17.436], [10.421, 8.306, 15.286], [10.333, 0.758, 9.003], [3.398, 6.312, 16.516], [6.694, 8.154, 15.93], [3.959, 5.088, 14.094], [9.203, 3.385, 16.134], [3.074, 1.51, 15.664], [3.332, 2.976, 14.691], [1.715, 3.879, 15.119], [7.937, 8.01, 14.63], [7.642, 6.932, 19.823], [2.061, 5.917, 12.808]]}, "run_times": ["melt and quench of 2 cells with the learned potential PET-MAD, 64 runs (163 atoms): 3,030 to 8,620 s each on 4 vCPUs (AMD EPYC, Intel Xeon).", "r²SCAN relaxation, 128 runs (163 atoms): 146 to 1,236 s each on 16 vCPUs (AMD EPYC, Intel Xeon).", "HSE06 single point, 4 runs (163 atoms): 432 to 804 s each on 16 vCPUs (AMD EPYC)."]}